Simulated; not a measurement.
{"step": "Ga• + HF → Ga–F + H", "site": "a dangling bond on Ga, backed by three N", "place": "0.7 Å into the GaN from interface 2, GaN(1-100) under SiO₂", "stack": "SiO₂ on GaN(1-100)", "series": ["a molecule that passivates one dangling bond and frees an H atom (at H163, a dangling bond on Ga, backed by three N) in a stack of SiO₂ on GaN(1-100), by the molecule"], "model": "The clean cell has 269 atoms and is 12.7 × 10.4 Å in the plane. It repeats 13 Å of GaN and 12 Å of amorphous SiO₂, with no vacuum. In the plane the GaN has r²SCAN's lattice constant (a = 3.184 Å). The film is one small, fully bonded network of about 2.2 g/cm³, which stands in for the glass. Each face has seven Ga–O and seven N–Si bonds to the film. The cell is one of 48 networks that were annealed by switching bonds under a model of springs, with four H atoms on chosen sorts of site. The learned potential PET-MAD relaxed the lowest, and r²SCAN chose among eight for a low energy, a clean gap, a small field in the channel and a usual density. The cell was aged until 47 anneals and pushes with PET-MAD proposed nothing that r²SCAN put 0.01 eV lower. r²SCAN then relaxed its atoms and its period. A real interface has many local structures, and this is only one.", "method": "Plane-wave PAW DFT in our DFT code, with waves that fade out about a cutoff of 510 eV and end at 561, the one k-point (¼, ¼, ¼) and 0.01 eV of Gaussian smearing. A model of springs sketched routes for this step, with its possible partners and the sides from which they meet. A learned potential followed those, and proposed 2 routes. The meta-GGA r²SCAN took a single point at each one's top, and relaxed the ends of each, with all atoms free in a fixed lattice. It ran a climbing-image nudged elastic band of five inner images on 2 of them, and the one with about the lowest top is given, with a preference for the named bonds and for low ends. The screened hybrid HSE06 then relaxed that route's ends and band again. The values in the double range-separated hybrid HISS and the long-range corrected hybrid LC-ωPBE are single points on HSE06's structures. The values in r²SCAN+rVV10 and the GGA RPBE are single points on r²SCAN's structures. The periodic images of each stage's fitted dipole are removed by this study's own model of layered dielectrics. Every functional's start, top and end were solved with a search for lower electronic states. This is one step at one site of one model, and another mechanism can be lower. The energies have no vibrations, tunnelling or temperature.", "known_errors": "Against 10 measured activation energies of H₂'s reaction with dangling bonds and of the H's loss, with zero-point terms, HSE06 was 0.35 eV off on average (16% of their size). That missed our marks, but beat predicting no change between like cases. The others' mean misses were: HISS 0.36 eV (17%), r²SCAN 0.39 eV (18%). At the Si and Ge of a channel, its barriers counted from H₂ in the gas were on average 0.33 eV too low (21%), and its energies to free an H atom 0.48 eV too high (18%). Some of the measured barriers count from H₂ dissolved in the oxide, which could move that first error by 0.1 eV (6%) either way. Those are all in Si, SiGe, SiC or SiO₂, and no other material's, passivant's or step's energy was checked. In 162 cases drawn at random, a wider search from another seed found a top over 0.1 eV lower in r²SCAN for 11, by up to 1.05 eV (65% of its barrier). In 124 cases, VASP's r²SCAN barrier on the same structures differed by 0.01 eV on average (0.9%). A site alone was relaxed once from the clean stack's structure, with no search for lower forms. ", "notes": ["In HSE06 and r²SCAN the program warned that an end may lie above its minimum, which would make the barrier from it too low.", "In HSE06 the path passes a well of at least 0.27 eV, so it is more than one step, and only one of its tops was climbed.", "In r²SCAN the path passes a well of at least 0.50 eV, so it is more than one step, and only one of its tops was climbed."], "conventions": "The reaction energy is the end's less the start's. Each is this route's own local minimum, with the reactants or the products side by side, and their lowest form can lie well under it. Atoms keep their numbers in the clean stack, but for added ones and the site's own H, which follow those, and z runs across the layers. Each near atom is given in one periodic image, so a bond may cross the cell's edge. An IAO charge is an atom's charge in our DFT code's intrinsic atomic orbitals.", "bonds_in_HSE06": {"broken": ["F270–H271"], "formed": ["Ga10–F270"]}, "barrier_eV": {"HSE06": 1.64, "HISS": 1.74, "LC-ωPBE": 1.79, "r²SCAN": 1.4, "r²SCAN+rVV10": 1.36, "RPBE": 1.6}, "reverse_barrier_eV": {"HSE06": 0.75, "HISS": 1.01, "LC-ωPBE": 1.15, "r²SCAN": 0.62, "r²SCAN+rVV10": 0.61, "RPBE": 0.4}, "reaction_energy_eV": {"HSE06": 0.9, "HISS": 0.72, "LC-ωPBE": 0.64, "r²SCAN": 0.78, "r²SCAN+rVV10": 0.75, "RPBE": 1.19}, "eV over the neutral dangling bond alone and HF in the gas": {"start": {"HSE06": 0.07, "HISS": 0.02, "LC-ωPBE": 0.07, "r²SCAN": -0.1, "r²SCAN+rVV10": -0.26, "RPBE": 0.39}, "top": {"HSE06": 1.72, "HISS": 1.75, "LC-ωPBE": 1.86, "r²SCAN": 1.3, "r²SCAN+rVV10": 1.1, "RPBE": 1.98}, "end": {"HSE06": 0.97, "HISS": 0.74, "LC-ωPBE": 0.71, "r²SCAN": 0.68, "r²SCAN+rVV10": 0.49, "RPBE": 1.58}}, "eV over the neutral passivated site alone and a free H atom": {"start": {"HSE06": -0.75, "HISS": -0.61, "LC-ωPBE": -0.51, "r²SCAN": -0.79, "r²SCAN+rVV10": -0.85, "RPBE": -0.9}, "top": {"HSE06": 0.89, "HISS": 1.13, "LC-ωPBE": 1.28, "r²SCAN": 0.61, "r²SCAN+rVV10": 0.51, "RPBE": 0.69}, "end": {"HSE06": 0.15, "HISS": 0.12, "LC-ωPBE": 0.13, "r²SCAN": -0.01, "r²SCAN+rVV10": -0.1, "RPBE": 0.29}}, "reaction_energy_between_the_separated_parts_eV": {"HSE06": 0.83, "HISS": 0.62, "LC-ωPBE": 0.58, "r²SCAN": 0.69, "r²SCAN+rVV10": 0.58, "RPBE": 1.29}, "agreement_of_the_functionals": {"spread_of_the_barrier": "0.43 eV, or 26% of HSE06's barrier", "all_give_the_reaction_energy_one_sign": true}, "paths": {"HSE06": {"distance_along_it_angstrom": [0.0, 2.01, 3.85, 5.14, 6.62, 8.42, 9.73], "uncorrected_energy_eV": [0.0, 0.27, 0.3, 0.04, 0.03, 1.64, 0.9], "lengths_angstrom": {"Ga10–F270": [3.41, 1.98, 2.67, 3.29, 3.33, 1.9, 1.76], "F270–H271": [0.93, 1.02, 0.94, 0.92, 0.92, 1.24, 2.43]}}, "r²SCAN": {"distance_along_it_angstrom": [0.0, 1.48, 3.29, 5.2, 7.03, 8.83, 10.24], "uncorrected_energy_eV": [0.0, 0.3, 0.46, -0.04, 0.04, 1.4, 0.78], "lengths_angstrom": {"Ga10–F270": [3.38, 2.24, 2.12, 3.23, 3.3, 1.89, 1.77], "F270–H271": [0.94, 0.98, 0.94, 0.93, 0.93, 1.26, 2.48]}}}, "hydrogen's_vibrations_in_r²SCAN": {"moving_atoms_with_all_others_held": ["H271"], "harmonic_modes_per_cm": {"start": [501, 584, 3641], "top": ["1482i", 183, 348], "end": [164, 267, 496]}, "zero_point_energy_to_add_eV": {"barrier": {"H": -0.26, "D": -0.184}, "reverse_barrier": {"H": -0.025, "D": -0.017}, "reaction_energy": {"H": -0.236, "D": -0.167}}}, "rates": {"about": "Estimates as (kT/h) exp(−barrier/kT), with any zero-point term above, and with no entropy or tunnelling. They are for atoms that already lie as at that end, so the supply of a reactant isn't in them. A barrier under 0.15 eV has none, nor has a path with no top between its ends, or an end that is held or that lies over a dip. The isotope ratio is from the harmonic partition functions of the modes above. An error of 0.1 eV is a factor of 18 at 125 °C, and of 6 at 400 °C.", "forward at 125 °C": {"log10_per_second": {"HSE06": -4.5, "HISS": -5.8, "LC-ωPBE": -6.4, "r²SCAN": -1.5, "r²SCAN+rVV10": -1.0, "RPBE": -4.0}, "spread_in_decades": 5.4, "rate_over_that_with_D_for_every_moving_H": 7.7}, "forward at 400 °C": {"log10_per_second": {"HSE06": 2.8, "HISS": 2.1, "LC-ωPBE": 1.7, "r²SCAN": 4.6, "r²SCAN+rVV10": 4.9, "RPBE": 3.1}, "spread_in_decades": 3.2, "rate_over_that_with_D_for_every_moving_H": 3.3}, "reverse at 125 °C": {"log10_per_second": {"HSE06": 3.7, "HISS": 0.5, "LC-ωPBE": -1.3, "r²SCAN": 5.4, "r²SCAN+rVV10": 5.5, "RPBE": 8.2}, "spread_in_decades": 9.5, "rate_over_that_with_D_for_every_moving_H": 1.5}, "reverse at 400 °C": {"log10_per_second": {"HSE06": 7.7, "HISS": 5.8, "LC-ωPBE": 4.7, "r²SCAN": 8.7, "r²SCAN+rVV10": 8.8, "RPBE": 10.3}, "spread_in_decades": 5.6, "rate_over_that_with_D_for_every_moving_H": 1.4}}, "electrons_in_HSE06": {"gap of GaN, eV": 3.21, "start": {"iao_charges": {"F270": -0.5, "H271": 0.46, "Ga10": 0.58}, "hirshfeld_spins": {"Ga10": 0.5}, "localised orbitals over the valence edge of GaN": [{"eV": 2.31, "spin": "up", "filling": 1.0, "largest_shares": {"Ga10": 0.46, "N32": 0.09, "N12": 0.07, "N28": 0.07}}, {"eV": 4.42, "spin": "down", "filling": 0.0, "largest_shares": {"Ga10": 0.22, "N32": 0.04, "N28": 0.04, "N12": 0.03}}]}, "top": {"iao_charges": {"F270": -0.44, "H271": 0.15, "Ga10": 0.9}, "hirshfeld_spins": {"H271": 0.39, "Ga10": 0.12, "F270": 0.1}, "localised orbitals over the valence edge of GaN": [{"eV": 3.55, "spin": "up", "filling": 1.0, "largest_shares": {"H271": 0.45, "F270": 0.11, "Ga10": 0.1}}]}, "end": {"iao_charges": {"F270": -0.53, "H271": 0.01, "Ga10": 0.99}, "hirshfeld_spins": {"H271": 0.79}, "localised orbitals over the valence edge of GaN": [{"eV": 0.35, "spin": "up", "filling": 1.0, "largest_shares": {"H271": 0.79}}]}}, "ends_in_HSE06": {"start": [{"atom": "F270", "bonds_angstrom": {"H271": 0.93}}, {"atom": "H271", "bonds_angstrom": {"F270": 0.93}}, {"atom": "Ga10", "bonds_angstrom": {"N28": 1.997, "N12": 1.998, "N32": 2.004}, "bond_angles_degrees": [103.8, 107.4, 108.0]}], "end": [{"atom": "F270", "bonds_angstrom": {"Ga10": 1.762}}, {"atom": "H271", "bonds_angstrom": {}}, {"atom": "Ga10", "bonds_angstrom": {"F270": 1.762, "N28": 1.931, "N32": 1.941, "N12": 1.942}, "bond_angles_degrees": [94.8, 108.9, 109.7, 111.6, 112.7, 118.1]}]}, "near_atoms_in_HSE06_angstrom": {"start": {"H271": [-0.72, -0.63, 0.23], "F270": [-0.33, 0.0, -0.34], "O202": [-1.18, -1.98, 1.21], "O256": [1.37, 2.17, 0.91], "O268": [-1.42, 2.23, 0.96], "O204": [1.44, -2.22, 1.04], "O255": [0.11, 0.15, -3.01], "Ga10": [0.16, 0.03, 3.03], "Si197": [0.02, 2.68, 1.6], "Si199": [0.08, -2.99, 1.34], "O226": [-2.53, 0.74, -2.47], "Si179": [-1.21, 1.02, -3.38], "O262": [-1.35, -3.03, -1.71], "O220": [-3.34, -0.75, 1.59], "N12": [0.11, 2.02, 3.24], "Si190": [-2.79, -2.23, 1.44], "N28": [-1.44, -0.59, 4.06], "O263": [-3.5, -1.58, -2.0], "Ga9": [-3.03, 0.11, 3.17], "N32": [1.78, -0.65, 3.99], "Ga15": [3.36, -0.02, 3.01], "Ga26": [-1.41, -2.53, 4.02], "Ga31": [1.76, -2.6, 3.9], "Ga29": [1.76, 2.62, 4.06], "Ga45": [-1.42, 0.05, 5.89], "Ga46": [1.77, 0.02, 5.82]}, "top, those over 0.1 Å from the start": {"H271": [0.0, 0.0, 0.0], "F270": [0.18, 0.03, 1.23], "O202": [-1.21, -2.09, 1.24], "O256": [1.39, 2.31, 0.86], "Ga10": [0.15, 0.08, 3.13]}, "end, those over 0.1 Å from the start": {"H271": [-1.15, -0.2, -0.52], "F270": [0.27, 0.01, 1.43], "O202": [-1.21, -2.07, 1.25], "O256": [1.4, 2.3, 0.86], "Ga10": [0.16, 0.1, 3.19]}}, "other_routes_in_r²SCAN": ["Its top lies 0.10 eV over the given one's."], "run_times": ["r²SCAN relaxation in our DFT code (269 atoms): 61 s on 16 vCPUs (AMD EPYC).", "r²SCAN single point with a search for lower states in our DFT code, 6 runs (268 to 270 atoms): 144 to 1,092 s each on 16 vCPUs (AMD EPYC, Intel Xeon, Intel Xeon 6975P-C).", "sketches of the reaction's routes from a model of springs: 3 s on 2 vCPUs (Intel Xeon).", "searches for saddles and their ends with a learned potential, and not DFT (270 atoms): 20 s on one shared H100.", "r²SCAN single point in our DFT code, 2 runs (270 atoms): 263 s each on 16 vCPUs (AMD EPYC 9755).", "r²SCAN relaxation of a reaction's end in our DFT code, 6 runs (268 to 270 atoms): 108 to 236 s each on 16 vCPUs (AMD EPYC).", "r²SCAN elastic band in our DFT code, 2 runs (270 atoms): 1,859 to 1,892 s each on 32 vCPUs (AMD EPYC).", "HSE06 relaxation in our DFT code (269 atoms): 459 s on 16 vCPUs (AMD EPYC).", "HSE06 single point with a search for lower states in our DFT code, 2 runs (268 to 269 atoms): 39 to 43 s each on one H200.", "HSE06 relaxation of a reaction's end in our DFT code, 2 runs (270 atoms): 372 to 593 s each on 32 vCPUs (AMD EPYC, Intel Xeon).", "HSE06 elastic band in our DFT code (270 atoms): 370 s on one H100.", "HSE06 single point with a search for lower states in our DFT code, 4 runs (269 to 270 atoms): 864 to 2,090 s each on 32 vCPUs (AMD EPYC, Intel Xeon).", "HSE06 relaxation of a reaction's end in our DFT code (268 atoms): 22 s on one H200.", "HSE06 relaxation of a reaction's end in our DFT code (269 atoms): 640 s on 16 vCPUs (Intel Xeon 6975P-C).", "HISS single point with a search for lower states in our DFT code, 4 runs (269 to 270 atoms): 833 to 1,074 s each on 32 vCPUs (AMD EPYC, Intel Xeon).", "HISS single point with a search for lower states in our DFT code, 2 runs (268 to 269 atoms): 53 to 66 s each on one H200.", "RPBE single point with a search for lower states in our DFT code, 6 runs (268 to 270 atoms): 110 to 244 s each on 16 vCPUs (AMD EPYC, Intel Xeon).", "r²SCAN+rVV10 single point with a search for lower states in our DFT code, 6 runs (268 to 270 atoms): 142 to 498 s each on 16 vCPUs (AMD EPYC, AMD EPYC 9755, Intel Xeon).", "LC-ωPBE single point with a search for lower states in our DFT code, 4 runs (269 to 270 atoms): 1,937 to 5,475 s each on 32 vCPUs (AMD EPYC, Intel Xeon).", "LC-ωPBE single point with a search for lower states in our DFT code, 2 runs (268 to 269 atoms): 85 to 87 s each on one H200.", "r²SCAN displacements of hydrogen in our DFT code, 3 runs (270 atoms): 384 to 1,719 s each on 16 vCPUs (AMD EPYC, Intel Xeon)."]}